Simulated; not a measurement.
{"formula": "Cd3ZnF8", "space_group": "Pm-3m", "property": "band gap", "method": {"name": "HSE06, without phonons or spin–orbit coupling, but for the values that name the coupling", "program": "dft"}, "structure": {"cell": {"a": 5.292}, "sites": [["Cd", "3c", 0, 0.5, 0.5], ["Zn", "1a", 0, 0, 0], ["F", "8g", 0.2417, 0.2417, 0.2417]], "relaxed_in": "r²SCAN", "starting_structure": "a calculated one from the Alexandria database"}, "values": {"band_gap_eV": 5.24, "gap_type": "indirect", "valence_top_at": "X", "conduction_bottom_at": "Γ", "least_direct_gap_eV": 5.37, "least_direct_gap_at": "Γ", "band_gap_with_spin_orbit_eV": 5.24}, "ground_state": {"method": "r²SCAN", "program": "dft", "energy_above_hull_meV_per_atom": 51, "band_gap_eV": 3.8, "magnetic_order": "none"}, "notes_on_the_results": {"notes": ["Spin–orbit coupling doesn't change the gap in r²SCAN on this structure, and so is taken not to change HSE06's."], "on_the_method": {"known_error": "In our tests on ten ionic halides to which it gave 4 to 6 eV, HSE06 was 1.1 to 2.6 eV narrower than the measured band gap."}}, "run_times": {"this_property": ["HSE06 single point (12 atoms, 32 k-points): 9 s on 16 vCPUs (Intel Xeon).", "r²SCAN+SOC single point with band energies (12 atoms, 54 k-points, with a search for the band edges over many further k-points): 17 s on 16 vCPUs (Intel Xeon).", "Together these used 6.9 vCPU-minutes.", "Of these, the runs added for a study of the band edges with spin–orbit coupling (methods run: r²SCAN+SOC) used 4.5 vCPU-minutes.", "A calculation may also rest on runs that weren't added for it."]}}